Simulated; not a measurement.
{"material": "Co(0001) on YPO₄(100) (zircon structure)", "family": "metal films on oxides and halides", "design": {"metal": "Co(0001)", "substrate": "YPO4(100)"}, "interface": "Co(0001) on YPO₄(100) (zircon structure)", "metal_structure": "hcp", "model": "A clean film on a clean face, at 0 K. It is strained to a common cell with at least six of its atoms to a layer, and never to a smaller one or a multiple of that, even where the two lattices match, so it usually meets the face at many different sites. The work of adhesion is the work to part them, or twice the metal's surface energy if that is less. The contact angle follows from it by the Young–Dupré equation.", "method": "r²SCAN+rVV10 with PAW at 450 eV, in the DFT code. The learned potential PET-MAD searched for the face's reconstruction and the film's placing, and DFT relaxed the lowest that it found, with the ceramic's lower half held and the film's outer layers rigid. There is no dipole correction. Each material's crystal and surface energy, and an insulator's band edges, were calculated once beforehand, and aren't among this design's timed runs.", "check_against_measurements": {"summary": "The work of adhesion was compared with published wetting, mostly read at second hand (Harding 1970, Ogino 1973, Li 1992, Gladkikh 2015, and others). Nearly all is of liquid drops, whose works were divided by 0.78, the median ratio of the liquids' measured tensions to the calculated surface energies. On 46 pairs, changes were 0.73 J/m² off, against 0.84 for predicting none, but changes of substrate alone were no better than predicting none, and Fe, Co and Ni on silica came out about 1 J/m² too low. So the least change is supported only for a change of metal. A single contact angle, fitted to all pairs, does better, at 0.60. Pairs that reacted in the laboratory were left out, though some are allowed here, such as Ti on MgO. The angle was not scored, and the height and the barrier are unchecked. Three pairs that were found later, on Y₂O₃ and BaTiO₃, were missed by 0.4 to 0.6 J/m², and leave those figures nearly as they are. Only 16 of the listed crystals were compared, so the rest are unchecked, as are films of Sb, Bi and compounds.", "properties": {"work of adhesion": {"bar": "missed, with an error in a change of 0.73 J/m² where at most 0.45 was allowed, and 73% of signs right where 80% were needed", "least_change_taken_as_resolved": "0.8 J/m²"}}, "failed": {"a work of adhesion's change between two substrates": "an error in a change of 0.68 J/m², against a bar of 0.45 and 0.60 for predicting no change"}}, "known_limit": "The work to part is the strained film's, while the metal's surface energy is the unstrained one. The contact angle, the cap on the work of adhesion and any interface energy therefore mix the two, and may be biased where the strain changes the film's area by over 5%, as it does in this cell. The size of that bias wasn't calculated.", "warnings": ["The pair was screened for reactions by a potential with no spin, which can miss this metal's."], "work_of_adhesion_J_per_m2": 0.91, "work_to_part_J_per_m2": 0.91, "work_to_part_before_sides_relax_J_per_m2": 1.11, "work_to_part_by_PET_MAD_J_per_m2": 0.87, "given_back_as_sides_relax_J_per_m2": {"film": 0.04, "ceramic": 0.16}, "contact_angle_degrees": 130, "metal_surface_energy_J_per_m2": 2.55, "ceramic_surface_energy_mean_of_both_faces_J_per_m2": 0.93, "first_layer_above_highest_ceramic_atom_angstrom": 1.98, "first_layer_to_nearest_ceramic_atom": {"Co–O": {"least_angstrom": 2.01, "mean_angstrom": 2.81, "film_atoms": 22, "film_atoms_near_the_least": 7, "near_means_within_angstrom": 0.35}, "Co–P": {"least_angstrom": 3.22, "mean_angstrom": 3.71, "film_atoms": 22, "film_atoms_near_the_least": 7, "near_means_within_angstrom": 0.35}, "Co–Y": {"least_angstrom": 3.29, "mean_angstrom": 3.67, "film_atoms": 22, "film_atoms_near_the_least": 11, "near_means_within_angstrom": 0.35}}, "in_the_top_angstrom_of_a_cell_of_the_bare_face": "2 O", "area_angstrom2": 124.2, "film_principal_strains": [0.0697, 0.003], "angle_as_laid_between_film_shortest_in_plane_bond_and_face_shortest_repeat_degrees": 14.2, "k_mesh": [4, 2, 1], "electron_barrier_with_HSE06_edges_eV": 3.57, "ceramic_HSE06_gap_on_its_mesh_eV": 7.91, "barrier_range_over_the_middle_atoms_eV": 0.13, "barrier_definition": "The bulk's HSE06 conduction edge, lined up on the electrostatic potential at the slab's middle atoms, less the slab's r²SCAN+rVV10 Fermi level. The range is the span of those atoms' line-ups. That span is between single sites of a thin, relaxed slab, and isn't the mean's error. In 173 test designs the innermost atoms alone moved the mean by at most about 0.25 eV.", "bulk_HSE06_and_r2SCAN_edges_seconds_on_16_CPUs": 46, "crystals": ["YPO₄ is indexed in I41/amd, with a = 6.876 Å, c = 6.019 Å, as DFT relaxed it. It started from the Crystallography Open Database's entry 1530427, which PET-MAD relaxed first."], "structure_relaxed_by_PET_MAD": {"cell_angstrom": [[0.0, 6.876, 0.0], [-18.057, 0.0, 0.0], [0.0, 0.0, 27.889]], "elements": ["O", "O", "O", "O", "O", "O", "P", "P", "P", "O", "O", "O", "O", "O", "O", "O", "O", "O", "Y", "Y", "Y", "Y", "Y", "Y", "P", "P", "P", "O", "O", "O", "O", "O", "O", "O", "O", "O", "O", "O", "O", "O", "O", "O", "P", "P", "P", "O", "O", "O", "O", "O", "O", "O", "O", "O", "Y", "Y", "Y", "Y", "Y", "Y", "P", "P", "P", "O", "O", "O", "O", "O", "O", "O", "O", "O", "O", "O", "O", "O", "O", "O", "P", "P", "P", "O", "O", "O", "O", "O", "O", "O", "O", "O", "Y", "Y", "Y", "Y", "Y", "Y", "P", "P", "P", "O", "O", "O", "O", "O", "O", "O", "O", "O", "Co", "Co", "Co", "Co", "Co", "Co", "Co", "Co", "Co", "Co", "Co", "Co", "Co", "Co", "Co", "Co", "Co", "Co", "Co", "Co", "Co", "Co", "Co", "Co", "Co", "Co", "Co", "Co", "Co", "Co", "Co", "Co", "Co", "Co", "Co", "Co", "Co", "Co", "Co", "Co", "Co", "Co", "Co", "Co", "Co", "Co", "Co", "Co", "Co", "Co", "Co", "Co", "Co", "Co", "Co", "Co", "Co", "Co", "Co", "Co", "Co", "Co", "Co", "Co", "Co", "Co", "Co", "Co", "Co", "Co", "Co", "Co", "Co", "Co", "Co", "Co", "Co", "Co", "Co", "Co", "Co", "Co", "Co", "Co", "Co", "Co", "Co", "Co"], "positions_angstrom": [[-8.517, 3.437, 5.5], [-2.498, 3.437, 5.5], [-14.535, 3.437, 5.5], [-8.037, 6.876, 5.5], [-2.018, 6.876, 5.5], [-14.056, 6.876, 5.5], [-7.507, 3.439, 6.621], [-1.488, 3.439, 6.621], [-13.526, 3.439, 6.621], [-10.05, 1.187, 6.608], [-4.031, 1.187, 6.608], [-16.069, 1.187, 6.608], [-6.501, 2.251, 6.607], [-0.482, 2.251, 6.607], [-12.52, 2.251, 6.607], [-6.502, 4.627, 6.606], [-0.484, 4.627, 6.606], [-12.521, 4.627, 6.606], [-10.44, 3.438, 6.745], [-4.421, 3.438, 6.745], [-16.459, 3.438, 6.745], [-12.132, 0.0, 6.743], [-6.113, 0.0, 6.743], [-0.094, 0.0, 6.743], [-9.046, 6.876, 6.622], [-3.027, 6.876, 6.622], [-15.065, 6.876, 6.622], [-10.051, 5.688, 6.609], [-4.032, 5.688, 6.609], [-16.069, 5.688, 6.609], [-8.152, 0.0, 7.91], [-2.133, 0.0, 7.91], [-14.171, 0.0, 7.91], [-8.399, 3.438, 7.911], [-2.38, 3.438, 7.911], [-14.418, 3.438, 7.911], [-11.499, 6.876, 8.936], [-5.48, 6.876, 8.936], [-17.518, 6.876, 8.936], [-11.072, 3.439, 8.935], [-5.053, 3.439, 8.935], [-17.091, 3.439, 8.935], [-10.533, 0.0, 10.14], [-4.514, 0.0, 10.14], [-16.552, 0.0, 10.14], [-6.978, 4.644, 10.14], [-0.959, 4.644, 10.14], [-12.996, 4.644, 10.14], [-9.574, 5.671, 10.14], [-3.556, 5.671, 10.14], [-15.593, 5.671, 10.14], [-9.574, 1.206, 10.14], [-3.556, 1.206, 10.14], [-15.593, 1.206, 10.14], [-7.524, 0.0, 10.14], [-1.505, 0.0, 10.14], [-13.542, 0.0, 10.14], [-9.028, 3.438, 10.14], [-3.009, 3.438, 10.14], [-15.047, 3.438, 10.14], [-12.038, 3.438, 10.14], [-6.019, 3.438, 10.14], [0.0, 3.438, 10.14], [-6.978, 2.233, 10.14], [-0.959, 2.233, 10.14], [-12.996, 2.233, 10.14], [-11.086, 3.434, 11.364], [-5.068, 3.445, 11.365], [-17.099, 3.434, 11.362], [-11.484, 6.872, 11.365], [-5.468, 6.881, 11.362], [-17.506, 6.881, 11.362], [-8.465, 3.444, 12.366], [-2.459, 3.427, 12.368], [-14.511, 3.409, 12.438], [-8.087, 6.886, 12.365], [-2.048, 6.9, 12.414], [-14.101, 6.898, 12.362], [-7.49, 3.423, 13.546], [-1.456, 3.445, 13.524], [-13.498, 3.45, 13.586], [-10.038, 1.212, 13.548], [-3.989, 1.212, 13.586], [-16.04, 1.2, 13.574], [-6.51, 2.243, 13.546], [-0.513, 2.234, 13.553], [-12.562, 2.235, 13.615], [-6.566, 4.647, 13.607], [-0.5, 4.644, 13.509], [-12.544, 4.647, 13.521], [-10.503, 3.446, 13.63], [-4.484, 3.445, 13.637], [-16.528, 3.441, 13.647], [-12.063, 6.879, 13.637], [-6.05, 6.883, 13.626], [-0.03, 6.871, 13.64], [-9.058, 6.907, 13.548], [-3.059, 6.869, 13.563], [-15.093, 6.868, 13.526], [-9.985, 5.684, 13.601], [-4.018, 5.675, 13.519], [-16.047, 5.668, 13.517], [-8.072, 0.102, 14.726], [-2.151, -0.078, 14.817], [-14.127, -0.046, 14.721], [-8.477, 3.352, 14.725], [-2.403, 3.483, 14.735], [-14.391, 3.533, 14.857], [-9.498, 5.485, 16.704], [-8.574, 3.073, 16.604], [-7.765, 7.305, 16.589], [-11.84, 6.168, 16.686], [-11.063, 3.614, 16.695], [-10.289, 8.021, 16.654], [-14.318, 6.77, 16.606], [-13.492, 4.193, 16.604], [-12.601, 8.607, 16.673], [-16.055, 4.921, 16.688], [-15.154, 2.384, 16.63], [-18.367, 5.517, 16.678], [-17.576, 3.012, 16.655], [-16.823, 7.394, 16.657], [-20.867, 6.178, 16.602], [-20.083, 3.605, 16.601], [-19.166, 7.961, 16.648], [-23.355, 6.765, 16.68], [-22.575, 4.259, 16.697], [-21.806, 8.645, 16.7], [-24.897, 4.887, 16.669], [-24.125, 2.403, 16.646], [-10.442, 6.565, 18.516], [-9.624, 4.037, 18.505], [-8.792, 8.444, 18.457], [-12.941, 7.184, 18.499], [-12.134, 4.674, 18.477], [-11.265, 2.151, 18.514], [-15.364, 7.833, 18.467], [-14.541, 5.312, 18.479], [-13.732, 2.81, 18.51], [-17.017, 5.941, 18.507], [-16.184, 3.42, 18.49], [-19.486, 6.552, 18.508], [-18.682, 4.031, 18.485], [-17.861, 8.429, 18.483], [-21.915, 7.155, 18.504], [-21.098, 4.706, 18.47], [-20.304, 2.188, 18.488], [-24.439, 7.801, 18.471], [-23.593, 5.311, 18.517], [-22.773, 2.795, 18.51], [-7.991, 5.928, 18.494], [-25.237, 3.422, 18.494], [-9.392, 5.509, 20.385], [-8.571, 3.009, 20.385], [-7.75, 7.385, 20.385], [-11.854, 6.134, 20.385], [-11.033, 3.634, 20.385], [-10.213, 8.01, 20.385], [-14.316, 6.76, 20.385], [-13.496, 4.259, 20.385], [-12.675, 8.635, 20.385], [-15.958, 4.884, 20.385], [-15.137, 2.384, 20.385], [-18.42, 5.509, 20.385], [-17.599, 3.009, 20.385], [-16.779, 7.385, 20.385], [-20.882, 6.134, 20.385], [-20.062, 3.634, 20.385], [-19.241, 8.01, 20.385], [-23.345, 6.76, 20.385], [-22.524, 4.259, 20.385], [-21.703, 8.635, 20.385], [-24.986, 4.884, 20.385], [-24.165, 2.384, 20.385], [-10.486, 6.551, 22.389], [-9.665, 4.051, 22.389], [-8.845, 8.427, 22.389], [-12.948, 7.176, 22.389], [-12.128, 4.676, 22.389], [-11.307, 2.175, 22.389], [-15.411, 7.801, 22.389], [-14.59, 5.301, 22.389], [-13.769, 2.8, 22.389], [-17.052, 5.926, 22.389], [-16.231, 3.426, 22.389], [-19.514, 6.551, 22.389], [-18.694, 4.051, 22.389], [-17.873, 8.427, 22.389], [-21.977, 7.176, 22.389], [-21.156, 4.676, 22.389], [-20.335, 2.175, 22.389], [-24.439, 7.801, 22.389], [-23.618, 5.301, 22.389], [-22.797, 2.8, 22.389], [-8.024, 5.926, 22.389], [-25.26, 3.426, 22.389]]}, "structure_relaxed_by_DFT": {"cell_angstrom": [[0.0, 6.876, 0.0], [-18.057, 0.0, 0.0], [0.0, 0.0, 27.889]], "elements": ["O", "O", "O", "O", "O", "O", "P", "P", "P", "O", "O", "O", "O", "O", "O", "O", "O", "O", "Y", "Y", "Y", "Y", "Y", "Y", "P", "P", "P", "O", "O", "O", "O", "O", "O", "O", "O", "O", "O", "O", "O", "O", "O", "O", "P", "P", "P", "O", "O", "O", "O", "O", "O", "O", "O", "O", "Y", "Y", "Y", "Y", "Y", "Y", "P", "P", "P", "O", "O", "O", "O", "O", "O", "O", "O", "O", "O", "O", "O", "O", "O", "O", "P", "P", "P", "O", "O", "O", "O", "O", "O", "O", "O", "O", "Y", "Y", "Y", "Y", "Y", "Y", "P", "P", "P", "O", "O", "O", "O", "O", "O", "O", "O", "O", "Co", "Co", "Co", "Co", "Co", "Co", "Co", "Co", "Co", "Co", "Co", "Co", "Co", "Co", "Co", "Co", "Co", "Co", "Co", "Co", "Co", "Co", "Co", "Co", "Co", "Co", "Co", "Co", "Co", "Co", "Co", "Co", "Co", "Co", "Co", "Co", "Co", "Co", "Co", "Co", "Co", "Co", "Co", "Co", "Co", "Co", "Co", "Co", "Co", "Co", "Co", "Co", "Co", "Co", "Co", "Co", "Co", "Co", "Co", "Co", "Co", "Co", "Co", "Co", "Co", "Co", "Co", "Co", "Co", "Co", "Co", "Co", "Co", "Co", "Co", "Co", "Co", "Co", "Co", "Co", "Co", "Co", "Co", "Co", "Co", "Co", "Co", "Co"], "positions_angstrom": [[-8.517, 3.437, 5.5], [-2.498, 3.437, 5.5], [-14.535, 3.437, 5.5], [-8.037, 6.876, 5.5], [-2.018, 6.876, 5.5], [-14.056, 6.876, 5.5], [-7.507, 3.439, 6.621], [-1.488, 3.439, 6.621], [-13.526, 3.439, 6.621], [-10.05, 1.187, 6.608], [-4.031, 1.187, 6.608], [-16.069, 1.187, 6.608], [-6.501, 2.251, 6.607], [-0.482, 2.251, 6.607], [-12.52, 2.251, 6.607], [-6.502, 4.627, 6.606], [-0.484, 4.627, 6.606], [-12.521, 4.627, 6.606], [-10.44, 3.438, 6.745], [-4.421, 3.438, 6.745], [-16.459, 3.438, 6.745], [-12.132, 0.0, 6.743], [-6.113, 0.0, 6.743], [-0.094, 0.0, 6.743], [-9.046, 6.876, 6.622], [-3.027, 6.876, 6.622], [-15.065, 6.876, 6.622], [-10.051, 5.688, 6.609], [-4.032, 5.688, 6.609], [-16.069, 5.688, 6.609], [-8.152, 0.0, 7.91], [-2.133, 0.0, 7.91], [-14.171, 0.0, 7.91], [-8.399, 3.438, 7.911], [-2.38, 3.438, 7.911], [-14.418, 3.438, 7.911], [-11.499, 6.876, 8.936], [-5.48, 6.876, 8.936], [-17.518, 6.876, 8.936], [-11.072, 3.439, 8.935], [-5.053, 3.439, 8.935], [-17.091, 3.439, 8.935], [-10.533, 0.0, 10.14], [-4.514, 0.0, 10.14], [-16.552, 0.0, 10.14], [-6.978, 4.644, 10.14], [-0.959, 4.644, 10.14], [-12.996, 4.644, 10.14], [-9.574, 5.671, 10.14], [-3.556, 5.671, 10.14], [-15.593, 5.671, 10.14], [-9.574, 1.206, 10.14], [-3.556, 1.206, 10.14], [-15.593, 1.206, 10.14], [-7.524, 0.0, 10.14], [-1.505, 0.0, 10.14], [-13.542, 0.0, 10.14], [-9.028, 3.438, 10.14], [-3.009, 3.438, 10.14], [-15.047, 3.438, 10.14], [-12.038, 3.438, 10.14], [-6.019, 3.438, 10.14], [0.0, 3.438, 10.14], [-6.978, 2.233, 10.14], [-0.959, 2.233, 10.14], [-12.996, 2.233, 10.14], [-11.076, 3.43, 11.349], [-5.057, 3.439, 11.35], [-17.092, 3.435, 11.348], [-11.493, 6.876, 11.351], [-5.474, 6.881, 11.35], [-17.515, 6.879, 11.349], [-8.455, 3.42, 12.341], [-2.441, 3.425, 12.342], [-14.498, 3.393, 12.388], [-8.087, 6.885, 12.35], [-2.049, 6.898, 12.381], [-14.106, 6.878, 12.332], [-7.487, 3.417, 13.536], [-1.462, 3.441, 13.529], [-13.5, 3.426, 13.561], [-10.035, 1.188, 13.571], [-3.988, 1.201, 13.591], [-16.041, 1.186, 13.557], [-6.504, 2.231, 13.551], [-0.502, 2.236, 13.554], [-12.548, 2.217, 13.592], [-6.541, 4.632, 13.566], [-0.494, 4.639, 13.522], [-12.539, 4.624, 13.5], [-10.487, 3.426, 13.612], [-4.468, 3.438, 13.598], [-16.508, 3.428, 13.618], [-12.074, 6.854, 13.597], [-6.053, 6.871, 13.612], [-0.032, 6.871, 13.604], [-9.054, 6.877, 13.546], [-3.038, 6.867, 13.561], [-15.079, 6.858, 13.522], [-10.001, 5.663, 13.556], [-4.004, 5.672, 13.512], [-16.044, 5.658, 13.518], [-8.081, 0.014, 14.727], [-2.1, -0.065, 14.786], [-14.11, -0.043, 14.702], [-8.463, 3.382, 14.712], [-2.423, 3.465, 14.72], [-14.422, 3.485, 14.798], [-9.47, 5.524, 16.825], [-8.577, 3.056, 16.7], [-7.764, 7.362, 16.679], [-11.853, 6.097, 16.85], [-11.093, 3.669, 16.835], [-10.262, 8.056, 16.794], [-14.303, 6.793, 16.699], [-13.525, 4.254, 16.686], [-12.632, 8.642, 16.798], [-16.021, 4.935, 16.816], [-15.182, 2.422, 16.736], [-18.404, 5.461, 16.805], [-17.63, 2.995, 16.795], [-16.798, 7.428, 16.782], [-20.915, 6.168, 16.704], [-20.096, 3.651, 16.702], [-19.256, 7.998, 16.761], [-23.332, 6.757, 16.824], [-22.566, 4.314, 16.835], [-21.77, 8.651, 16.836], [-24.944, 4.902, 16.799], [-24.168, 2.358, 16.771], [-10.378, 6.6, 18.695], [-9.544, 4.058, 18.658], [-8.72, 8.463, 18.601], [-12.874, 7.215, 18.674], [-12.035, 4.701, 18.721], [-11.196, 2.189, 18.7], [-15.288, 7.829, 18.623], [-14.47, 5.346, 18.612], [-13.674, 2.854, 18.625], [-16.947, 5.964, 18.692], [-16.122, 3.448, 18.672], [-19.414, 6.579, 18.643], [-18.6, 4.066, 18.677], [-17.776, 8.446, 18.678], [-21.841, 7.183, 18.674], [-21.03, 4.71, 18.631], [-20.23, 2.228, 18.639], [-24.339, 7.831, 18.67], [-23.526, 5.332, 18.712], [-22.694, 2.833, 18.703], [-7.924, 5.976, 18.638], [-25.173, 3.456, 18.644], [-9.456, 5.524, 20.652], [-8.635, 3.023, 20.652], [-7.814, 7.399, 20.652], [-11.918, 6.149, 20.652], [-11.097, 3.648, 20.652], [-10.276, 8.024, 20.652], [-14.38, 6.774, 20.652], [-13.559, 4.274, 20.652], [-12.738, 8.649, 20.652], [-16.022, 4.899, 20.652], [-15.201, 2.398, 20.652], [-18.484, 5.524, 20.652], [-17.663, 3.023, 20.652], [-16.842, 7.399, 20.652], [-20.946, 6.149, 20.652], [-20.125, 3.648, 20.652], [-19.304, 8.024, 20.652], [-23.408, 6.774, 20.652], [-22.588, 4.274, 20.652], [-21.767, 8.649, 20.652], [-25.05, 4.899, 20.652], [-24.229, 2.398, 20.652], [-10.55, 6.566, 22.655], [-9.729, 4.065, 22.655], [-8.908, 8.441, 22.655], [-13.012, 7.191, 22.655], [-12.191, 4.69, 22.655], [-11.371, 2.19, 22.655], [-15.474, 7.816, 22.655], [-14.654, 5.315, 22.655], [-13.833, 2.815, 22.655], [-17.116, 5.941, 22.655], [-16.295, 3.44, 22.655], [-19.578, 6.566, 22.655], [-18.757, 4.065, 22.655], [-17.937, 8.441, 22.655], [-22.04, 7.191, 22.655], [-21.22, 4.69, 22.655], [-20.399, 2.19, 22.655], [-24.503, 7.816, 22.655], [-23.682, 5.315, 22.655], [-22.861, 2.815, 22.655], [-8.088, 5.941, 22.655], [-25.323, 3.44, 22.655]]}, "run_times": ["search of a film's placings with PET-MAD (196 atoms): 258 s on 16 vCPUs (AMD EPYC).", "r²SCAN+rVV10 relaxation of a slab (196 atoms): 1,526 s on 60 vCPUs (Intel Xeon).", "r²SCAN+rVV10 relaxation of a slab, 4 runs (88 to 108 atoms): 60 to 4,239 s each on 16 vCPUs (AMD EPYC, Intel Xeon).", "r²SCAN+rVV10 levels of a slab (196 atoms): 376 s on 60 vCPUs (Intel Xeon)."]}